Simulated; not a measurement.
{"formula": "AgVO(AsO4)", "space_group": "P2_1/c", "property": "relaxed structure and formation energy", "method": {"name": "r²SCAN+U (U = 1 eV on V)", "program": "dft", "known_error": "On oxides and halides with a U in our tests, it missed measured formation enthalpies by 0.03 eV per atom and volumes by 1% on average. Its competing phases and elements may have used any of our builds. Put on one zero, their energies agreed within 0.13 meV per atom in nine of ten, but about one magnetic run in fifty ended in another state."}, "notes": ["A learned potential took the relaxation's first steps, and DFT finished it. No distortion of lower symmetry was looked for, except any that an order of spins or orbitals brings, so the crystal may be unstable against one.", "The hull is built from a list of measured and predicted phases of these elements, in the same method. Most of those were relaxed by a learned potential and then loosely by DFT, which in a few left the potential's cell as it was.", "The energies of the metals with a U, and of O₂, F₂ and Cl₂, each have a shift that is fitted to measured formation enthalpies.", "A label such as O1 counts that element's sites, in the structure's order.", "The formation energy is relative to fcc Ag, V's fitted energy, black As (not its usual form) and O₂'s fitted energy.", "Our list of phases has no other structure of this formula, so none was compared.", "In our tests on six oxides and oxyhalides of Ti or V with one d electron, the gap in r²SCAN with a U was 0.1 to 0.7 eV too narrow in three, but about 0.8 too wide in the three whose measured gaps are only 0.1 to 0.2 eV.", "r²SCAN+U can choose the wrong magnetic order, or give one to a crystal that really has none.", "A U can give moments to a compound with one d electron that really has none, as it does the metal SrVO₃, and VO₂, whose ions really pair."], "caution": "Some of these results are doubtful; see the notes after them.", "structure": {"cell": {"a": 6.728, "b": 8.833, "c": 7.236, "beta": 115.01}, "sites": [["Ag", "4e", 0.2395, 0.0801, 0.2253], ["V", "4e", 0.2565, 0.7383, 0.9736], ["As", "4e", 0.2494, 0.0622, 0.7465], ["O", "4e", 0.0478, 0.1709, 0.5774], ["O", "4e", 0.153, 0.5481, 0.384], ["O", "4e", 0.2495, 0.6887, 0.7507], ["O", "4e", 0.3673, 0.545, 0.1258], ["O", "4e", 0.4336, 0.1865, 0.9051]], "relaxed_in": "r²SCAN+U (U = 1 eV on V)", "before_relaxation": {"source": "a guess, made by putting other elements into another crystal's structure, and relaxing or resizing it with learned potentials", "space_group": "P2_1/c", "cell": {"a": 6.781, "b": 8.828, "c": 7.234, "beta": 114.99}, "sites": [["Ag", "4e", 0.2409, 0.078, 0.2267], ["V", "4e", 0.2544, 0.739, 0.9741], ["As", "4e", 0.2515, 0.0661, 0.7476], ["O", "4e", 0.0492, 0.1763, 0.5808], ["O", "4e", 0.1576, 0.5451, 0.3875], ["O", "4e", 0.247, 0.6913, 0.7481], ["O", "4e", 0.3621, 0.5425, 0.1212], ["O", "4e", 0.437, 0.1904, 0.9043]]}}, "values": {"formation_energy_eV_per_atom": -1.634, "energy_above_hull_meV_per_atom": 0, "band_gap_eV": 1.48, "gap_is_direct": true, "least_direct_gap_eV": 1.48, "density_g_per_cm3": 5.35, "volume_Å3_per_atom": 12.18, "magnetic_order": "antiferromagnetic", "kind_of_order_is_decided_in_this_method": true, "net_moment_μB_per_formula_unit": 0.0, "dimensions_of_bonding": 3, "is_polar": false, "nearest_neighbours_Å": {"V–O": 1.65, "As–O": 1.69, "Ag–O": 2.38}, "neighbours": {"Ag": "7 O (6 at 2.38 to 2.55 and 1 at 2.87 Å) [1 more O at 3.24 Å]", "V": "6 O (1 at 1.65 and 5 at 2.00 to 2.13 Å) [VO₆ octahedron, uneven bonds, angles 81 to 99°]", "As": "4 O (2 at 1.69 and 2 at 1.70 Å) [AsO₄ tetrahedron, angles 105 to 111°]", "O1 and O5": "1 As at 1.69 Å, 1 V at 2.00 to 2.01 Å (As–O–V 138 to 147°) and 1 Ag at 2.49 to 2.55 Å", "O2": "1 As at 1.70 Å, 1 V at 2.02 Å (As–O–V 124°) and 2 Ag at 2.43 and 2.55 Å", "O3": "2 V at 1.65 and 2.13 Å (147° apart) and 1 Ag at 2.38 Å", "O4": "1 As at 1.70 Å, 1 V at 2.00 Å (As–O–V 128°) and 2 Ag at 2.42 and 2.87 Å"}, "shortest_distances_of_other_pairs_Å": {"Ag–As": 3.16, "Ag–V": 3.31, "V–V": 3.62, "Ag–Ag": 3.76}, "lowest_mixture_of_other_formulas": [{"formula": "Ag2VO2(AsO4)", "space_group": "P-1", "share_of_atoms": 0.417, "formation_energy_eV_per_atom": -1.41, "structure_is_from": "the Materials Project"}, {"formula": "V2O2(AsO4)", "space_group": "P2_12_12_1", "share_of_atoms": 0.375, "formation_energy_eV_per_atom": -2.12, "structure_is_from": "the Materials Project"}, {"formula": "AgAsO3", "space_group": "R-3", "share_of_atoms": 0.208, "formation_energy_eV_per_atom": -1.075, "structure_is_from": "the Materials Project"}], "energy_above_that_mixture_meV_per_atom": -27}, "notes_on_the_results": {"notes": ["Through its 7 O, Ag shares edges with 2 Ag, 4 V and 1 As, and corners with 4 As. Through its 6 O, V shares edges with 4 Ag, and corners with 2 V (V–O–V 147°) and 4 As. Through its 4 O, As shares an edge with 1 Ag, and corners with 4 Ag and 4 V.", "The relaxed crystal is itself among the listed phases, one built by analogy with a form of NaVAsO₅.", "Occupations of the d shells' natural orbitals, out of 1 for each spin, with U = 1 eV on V: V, majority 0.99, 0.35, 0.29, 0.28, 0.23 and minority 0.30, 0.23, 0.20 × 2, 0.08.", "The electrons with a U may settle in several states, and this is the lowest that a search found in this cell.", "The band gap is direct, at the zone-boundary point k = (0.5, 0, 0). Here k is in the reciprocal axes of the conventional cell."]}, "run_times": {"relaxation_and_ground_state": ["The learned potential PET-OMat, first guess at the structure, which DFT may not use (32 atoms): 8 s on 4 vCPUs (AMD EPYC).", "r²SCAN+U single point, 21 runs (spin-polarised): from 8 s (32 atoms, 24 k-points, light settings) to 2.0 min (32 atoms, 120 k-points) on 16 vCPUs, summing to 11 min.", "r²SCAN+U single point, 3 runs (32 atoms, light settings): from 21 s (24 k-points) to 46 s (16 k-points, spin-polarised) on 4 vCPUs (Intel Xeon), summing to 1.9 min.", "r²SCAN+U search for the lowest filling of the orbitals, 2 runs (32 atoms, 8 k-points, spin-polarised, light settings): 24 s to 2.2 min each on 4 vCPUs.", "r²SCAN+U relaxation (32 atoms, 24 k-points, spin-polarised, 8 steps): 56 s on 16 vCPUs (Intel Xeon).", "r²SCAN+U single point with band energies, 2 runs (32 atoms, 120 k-points, spin-polarised): 51 s (bands at 10 k-points) and 2.6 min (bands at 71 k-points) on 16 vCPUs.", "Together these used 4.3 vCPU-hours."]}}